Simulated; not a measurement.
{"formula": "BaZn(BO3)F", "space_group": "P-6", "property": "point defect", "of": {"defect": "Fe on Zn's site"}, "method": {"name": "r²SCAN supercell at one k-point, searched from several starting structures in PBEsol, corrected for its size, and set against HSE06's band edges", "program": "VASP 6.6.1, with our DFT code for the band edges and the permittivity, and pydefect 0.10.1 for the correction", "known_error": "Twenty-nine levels of Ti to Cu, nearly all in tetrahedral semiconductors, were 0.2 eV from measured ones on average, but both in gaps of over 3.5 eV were 0.8 too high; formation energies were 0.5 eV off for Schottky and Frenkel pairs, nearly all in halides, and a like calculation of neutral oxygen vacancies was 0.8 eV off."}, "notes": ["Charges from +2 to −2 were calculated, in a supercell of 56 atoms whose images lie 10.0 Å apart. There, at one mean-value k-point, away from Γ, VASP relaxed 31 defect structures with PBEsol, and then, with r²SCAN, the best at each charge that the defect held. A relaxation stops, often at its first step in the second functional, once it is predicted to gain under 4 meV more in the first or 8 meV in the second, and that gain is counted. One that runs out of steps may have up to 50 meV left. The size correction (after Kumagai and Oba) uses a static permittivity of 8.9 to 11.7 by axis.", "An electron that might trap itself beside it wasn't sought. Only the nearest neighbours are listed, so longer bonds may be left out. HSE06 often makes so wide a gap too narrow, by a few tenths of an eV or, in the widest, by over 2 eV, so levels may lie further from one edge or both than is given, and one just inside the true gap may be missed. The edges' error also passes into the formation energies of charged states, and of those with a shallow or localised carrier.", "The remaining notes are on the crystal's structure and ground state.", "The gap in r²SCAN is typically 20 to 30% too narrow, by our tests."], "caution": "Some of these results are doubtful; see the notes after them.", "values": {"host_band_gap_eV": 5.47, "stable_charges": [1, 0], "transition_levels": [{"charges": "+1/0", "above_valence_band_eV": 3.0, "below_conduction_band_eV": 2.47}], "formation_energy_with_fermi_level_at_valence_band_top_eV": {"+1": -2.46, "0": 0.55, "-1": 6.07}, "formation_energy_with_fermi_level_in_mid_gap_eV": 0.28, "growth_for_these_energies": {"favours_the_defect": "most", "chemical_potentials_from_elements_at_0_K_eV": {"Fe": 0.0, "Zn": -0.41}, "in_equilibrium_with": ["the phases into which the crystal would decompose, in its place", "elemental Fe", "solid ZnO from the Materials Project", "solid Fe₃O₄ from the Materials Project"]}, "unpaired_electrons": {"+1": 5, "0": 4}, "capture_of_a_carrier": {"charge_before": 0, "captures": "hole", "zero_phonon_line_eV": 3.0, "relaxation_energy_eV": 1.29, "mean_phonon_energy_meV": 71, "huang_rhys_factor": 18.2, "classical_barrier_to_nonradiative_capture_eV": 0.57, "emission_peak_if_radiative_eV": 1.72, "emission_width_at_300_K_eV": 0.76}}, "structure": {"cell": {"a": 5.062, "c": 4.294}, "sites": [["Ba", "1a", 0, 0, 0], ["Zn", "1d", "1/3", "2/3", 0.5], ["B", "1f", "2/3", "1/3", 0.5], ["O", "3k", 0.3837, 0.074, 0.5], ["F", "1c", "1/3", "2/3", 0]], "relaxed_in": "r²SCAN", "starting_structure": "a measured one from the Crystallography Open Database"}, "ground_state": {"method": "r²SCAN", "program": "our DFT code", "energy_above_hull_meV_per_atom": 8, "magnetic_order": "none"}, "notes_on_the_results": {"notes": ["Aligned by the mean electrostatic potential, HSE06's valence-band top lies 0.88 eV below r²SCAN's, and its conduction-band bottom 0.38 eV above r²SCAN's, whose gap is 4.21 eV with the supercell's settings. Unless it is said below, a deep level stays put while those edges move, so its depth changes by that edge's shift.", "No negative state was found to be stable in the gap (though the crossing (0/−1) lies only 0.05 eV inside the conduction band).", "At a charge of 0, with four unpaired electrons and 93% of the atoms' spin on one Fe, it has 3 O at 1.94 to 2.04 Å and 2 F at 2.15 Å, where Zn had 3 O at 1.95 Å and 2 F at 2.15 Å. At a charge of +1, with five unpaired electrons and 85% of the atoms' spin on one Fe, it has 3 O at 1.90 Å and 2 F at 2.00 Å, where Zn had 3 O at 1.95 Å and 2 F at 2.15 Å.", "These energies put the crystal 8 meV per atom above its competing phases of other formulas, which is within the functional's error, so it is taken as level with them, which narrows the chemical potentials' range or fixes them.", "At a charge of 0 the defect can capture a hole from the valence-band top, which frees 3.00 eV. The atoms then move, by 2.7 amu^½ Å in mass-weighted distance, and give 1.29 eV to phonons, so the emission peaks at 1.72 eV. Of that relaxation, 0.52 eV is the correction for the cell's size, mostly for the ions' polarisation beyond it. The motion and its forces are only those within the cell. By the forces that set off that motion, the phonons' mean energy is 71 meV, and so the Huang–Rhys factor is 18. That makes the band 0.71 eV wide at half its height in the cold, and 0.76 eV at 300 K. The two states' parabolas cross 0.57 eV up, which is the classical barrier to capture without light. Any error in HSE06's gap passes into these energies. Stiff modes rule the phonons' mean energy, so the Huang–Rhys factor is a lower bound. This isn't the light of a transition within Fe's own d or f shells, which wasn't calculated. The hole is taken from its band's edge, though by this method it first traps itself in this crystal, by 0.73 eV, which would lower the zero-phonon line by as much. In our tests in GaN, this method's emission peaks were 0.15 to 0.9 eV too low.", "At a charge of +2 at least one starting structure didn't settle, or rearranged the whole cell, and is left out. Where Fe has a partly filled d or f shell, its levels are less sure, since r²SCAN misplaces such a shell.", "With the Fermi level at the valence-band top, the formation energy is 14.97 eV at a charge of −2. By these runs that charge is never stable, and in a larger cell the defect may not keep it.", "F₂ and O₂ are taken as no richer than at 1000 K and 1 bar, and all else is at 0 K. With the Fermi level less than 2.46 eV above the valence-band top its energy is below zero, so it would form until it had pushed the Fermi level back."]}, "run_times": {"this_property": ["Our DFT code, r²SCAN single point (7 atoms, 150 k-points): 5 s on 4 vCPUs (Intel Xeon 6975P-C).", "Our DFT code, HSE06 single point with band energies (7 atoms, 80 k-points, bands at 3 k-points): 20 s on 16 vCPUs (AMD EPYC).", "Our DFT code, r²SCAN single point with band energies (7 atoms, 252 k-points, bands at 4 k-points): 7 s on 4 vCPUs (AMD EPYC).", "Our DFT code, r²SCAN DFPT Γ-point phonons, permittivity and Born charges with their ground state (7 atoms, 150 k-points, further k-points of its own for the field's response): 10 s on 16 vCPUs (AMD EPYC).", "pydefect, finite-size charge corrections, 33 runs: 2 to 5 s each on 4 vCPUs (AMD EPYC), summing to 97 s.", "Its runs, timed or not, include those on the perfect crystal, and any on an element, but not those behind its hull of competing phases."]}}